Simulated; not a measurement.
{"material": "amorphous ZrO₂", "defect": "Pb in place of Zr", "method": "These results are calculated by density functional theory, in the hybrid HSE06 unless a key names another functional. The film is modelled by 6 periodic cells, with no surface, which were chosen from 12 for a low energy and a wide gap. First the learned potential PET-MAD-S 1.6 quenched them from the melt at about 70 K/ps, with springs to keep hot anions from pairing. r²SCAN then aged each by keeping whichever of over 100 local disturbances lowered it, and r²SCAN+rVV10 relaxed it to zero stress. Plain r²SCAN then relaxed its atoms once more. Each site is a random Zr atom of a cell. The film only relaxes about the defect, and isn't melted or annealed with it, so an impurity that was there during growth may be bonded otherwise. Our plane-wave PAW DFT code relaxed each charge at fixed volume and spin, first in r²SCAN (500 eV) from distorted starts and from the neighbouring charges' structures, and then in HSE06 (450 eV) from the best of those, at Γ. Spin–orbit coupling and zero-point motion are left out. Charged cells have Kumagai and Oba's correction, and vertical levels that of Gake et al., both in our own code, with the film's dielectric constants from perturbation theory in r²SCAN, at Γ in one to three of its cells.", "known_error": "In our tests, mostly on vacancies, H and main-group guests in oxides and nitrides, a site's thermodynamic level in HSE06 moved by 0.05 eV in VASP at the same structures (root mean square), by 0.2 in a cell four times as large, and by 0.2 with 60% more starts, which moved a mean of six sites by 0.1. Most hardly moved, and a few by 1 eV or more. Those starts moved HSE06's vertical levels by 0.4 eV, and formation energies in both HSE06 and r²SCAN by 0.2, apart from two sites in Si₃N₄. Where we compared them, HSE06's gaps of such cells lay from about 1.5 eV under measured ones (SiO₂ and AlN) to about 1 over (Nb₂O₅), so whether a level near an edge is in a real film's gap isn't settled.", "check_against_measurements": "In HSE06, eleven vertical levels in amorphous oxides were 0.9 eV from measured absorption, photoemission and detrapping energies (root mean square), which misses our bar of 0.6, though an absorption also has the attraction that these leave out. The error in a change was 1.2 eV, against 2.1 for predicting none. HSE06's thermodynamic levels in two silicate glasses failed against redox potentials in melts: under 80% of pairs were in order, and changes were worse than predicting none. A melt compensates each charge and these cells don't, and the errors follow the defect's charge, by about 1 eV for each unit.", "definitions": "A level is the Fermi level at which two relaxed charges are equal in energy, whatever barrier lies between them. A vertical level keeps the atoms of its first charge, and has no attraction between electron and hole. Each method's edges are its own highest filled and lowest empty levels of the same cell with nothing added. They can be tail states, and they and the film's own traps can lie on the miscoordinated atoms that a fast quench leaves. U is the level at which a charge gains an electron less that at which it loses one. It is given only at sites where every carrier is on or beside the defect, and the spin on the Pb changes in both steps with no bond between anions made or broken, so its mean needn't be the difference of the mean levels. A carrier counts as spread if under about half of it lies in a sphere of 15 atoms' volume. So small a cell can't hold a shallow, hydrogen-like state. A state with no unpaired electron is spin-restricted. Each method has its own state of each charge, which is the lowest that it found, except that one with a spread carrier has to be 0.7 eV lower to count, and one with a carrier trapped elsewhere 0.5 eV. Charges that weren't tried can be lower, as the film itself can trap further carriers. A bond is any contact within 0.45 Å of the covalent radii's sum that no third atom bridges at over 80°. Formation energies have the Fermi level at the method's own valence edge, and exchange atoms with fcc Pb and ω-Zr. They leave out what the glass itself gained, where undoing the defect shows a gain. If the Pb held all the change, its formal valence would be the charge plus 4. An atom's spin or share is that in its Voronoi cell.", "charges_tried": ["+1", "0", "−1", "−2"], "site": "2 of 6", "place_angstrom": [4.92, 5.52, 9.45], "bonds_of_the_Zr_that_was_there_in_r2scan": "O at 2.05, O at 2.09, O at 2.14, O at 2.15, O at 2.19, O at 2.23, O at 2.27 Å", "the_host_cells_atoms_by_number_of_bonds_in_r2scan": {"O": {"2": 3, "3": 43, "4": 26}, "Zr": {"5": 1, "6": 15, "7": 16, "8": 4}}, "structure_before_relaxing_made_from_the_r2scan_host": {"lattice_angstrom": [[10.861, 0.151, -0.11], [0.15, 10.76, 0.045], [-0.113, 0.045, 11.464]], "positions_angstrom": {"O1": [0.73, 4.31, 7.29], "O2": [6.19, 6.11, 2.67], "O3": [8.78, 1.59, 7.95], "O4": [4.35, 8.71, 2.46], "O5": [4.2, 3.57, 3.59], "O6": [9.13, 3.8, 9.23], "O7": [7.6, 9.47, 9.8], "O8": [1.07, 7.69, 3.89], "O9": [5.86, 8.81, 6.15], "O10": [7.68, 1.45, 10.52], "O11": [7.83, 4.8, 4.19], "O12": [6.76, 4.52, 10.33], "O13": [4.13, 9.44, 11.27], "O14": [4.54, 1.29, 11.32], "O15": [1.92, 7.58, 10.97], "O16": [0.41, 2.26, 9.18], "O17": [2.06, 2.89, 0.31], "O18": [6.11, 3.83, 1.19], "O19": [1.89, 5.22, 5.14], "O20": [6.24, 3.5, 5.52], "O21": [0.19, 0.56, 0.43], "O22": [4.6, 7.07, 7.99], "O23": [7.41, 7.14, 4.8], "O24": [0.77, 10.2, 3.79], "O25": [3.66, 10.44, 4.67], "O26": [0.07, 10.2, 6.84], "O27": [3.08, 10.4, 7.68], "O28": [3.69, 4.33, 6.91], "O29": [3.76, 1.9, 5.94], "O30": [10.2, -0.07, 9.42], "O31": [2.92, 2.02, 8.66], "O32": [1.68, 2.32, 4.25], "O33": [6.6, 6.89, 9.81], "O34": [0.8, 1.76, 6.66], "O35": [5.22, 6.02, 5.3], "O36": [10.17, 5.62, 4.28], "O37": [10.24, 1.79, 2.98], "O38": [8.07, 9.63, 7.39], "O39": [2.84, 6.3, 2.16], "O40": [9.06, 10.29, 1.9], "O41": [8.75, 6.04, 10.92], "O42": [6.71, 9.46, 3.83], "O43": [2.85, 5.44, 9.22], "O44": [2.15, 10.86, 10.16], "O45": [7.63, 2.49, 3.04], "O46": [9.8, 7.99, 6.16], "O47": [0.65, 5.04, 10.47], "O48": [8.58, 4.92, 1.79], "O49": [0.96, 8.74, 9.03], "O50": [7.55, 6.92, 7.42], "O51": [1.6, 6.89, 7.17], "O52": [6.26, 4.65, 7.89], "O53": [5.37, 1.07, 2.92], "O54": [9.03, 4.99, 6.86], "O55": [10.57, 6.73, 1.85], "O56": [10.1, 6.87, 8.51], "O57": [10.09, 3.06, 0.39], "O58": [6.09, 0.96, 6.67], "O59": [9.24, 8.35, 3.64], "O60": [0.41, 4.04, 2.4], "O61": [6.71, 10.44, 1.16], "O62": [7.72, 7.58, 1.28], "O63": [10.16, 8.82, 0.2], "O64": [8.83, 10.87, 4.72], "O65": [4.8, 6.33, 11.43], "O66": [9.67, 2.81, 5.3], "O67": [4.3, 3.73, 10.22], "O68": [3.55, 7.81, 4.91], "O69": [1.77, 8.99, 1.58], "O70": [2.76, 0.76, 2.15], "O71": [5.67, 1.89, 8.96], "O72": [5.43, 10.08, 8.53], "Zr73": [6.92, 5.76, 0.53], "Zr74": [5.48, 7.71, 4.08], "Zr75": [2.1, 3.29, 6.04], "Zr76": [3.45, 6.35, 6.39], "Zr77": [9.7, 1.86, 10.3], "Zr78": [2.2, 3.52, 9.95], "Zr79": [5.98, 2.73, 10.94], "Zr80": [10.01, 8.99, 7.95], "Zr81": [4.66, 10.47, 6.44], "Zr82": [8.51, 6.56, 3.11], "Zr83": [-0.11, 6.03, 6.3], "Zr84": [7.44, 0.43, 2.96], "Zr85": [0.94, 1.93, 1.68], "Zr86": [8.24, 5.58, 8.99], "Zr87": [8.14, 9.26, 0.3], "Zr88": [8.09, 9.03, 5.37], "Zr89": [9.41, 3.56, 3.41], "Zr90": [4.7, 10.61, 1.38], "Zr91": [6.38, 8.25, 8.31], "Zr92": [7.22, 0.53, 8.55], "Zr93": [1.25, 6.65, 9.27], "Zr94": [5.25, 2.88, 7.09], "Zr95": [7.05, 5.39, 6.02], "Zr96": [2.51, 9.1, 3.61], "Zr97": [10.63, 8.91, 2.32], "Zr98": [10.33, 5.08, 0.46], "Zr99": [10.6, 0.93, 4.9], "Zr100": [3.9, 0.38, 9.58], "Zr101": [9.94, 3.18, 7.4], "Zr102": [0.9, 9.53, 11.03], "Zr103": [3.56, 7.54, 0.77], "Zr104": [1.12, 0.43, 8.23], "Zr105": [6.09, 3.96, 3.24], "Zr106": [1.28, 5.77, 3.23], "Zr107": [3.61, 1.68, 3.81], "Pb108": [4.92, 5.52, 9.45]}}, "gap_in_hse06_ev": 5.35, "gap_in_r2scan_ev": 4.2, "levels": [{"charges": "+1/0", "above_valence_edge_in_hse06_ev": 1.08, "below_conduction_edge_in_hse06_ev": 4.27, "above_valence_edge_in_r2scan_ev": 0.42, "notes_on_hse06": ["Here a carrier lies mainly on the film's atoms beyond the defect's first neighbours at charge +1, in a trap that the film has anyway or that the defect made."]}, {"charges": "0/−1", "above_valence_edge_in_hse06_ev": 3.03, "below_conduction_edge_in_hse06_ev": 2.32, "above_valence_edge_in_r2scan_ev": 2.24}, {"charges": "−1/−2", "above_valence_edge_in_hse06_ev": 2.43, "below_conduction_edge_in_hse06_ev": 2.92, "above_valence_edge_in_r2scan_ev": 1.71}, {"charges": "0/−2", "above_valence_edge_in_hse06_ev": 2.73, "below_conduction_edge_in_hse06_ev": 2.62, "above_valence_edge_in_r2scan_ev": 1.97}], "vertical_levels": [{"from_charge": "0", "to_charge": "−1", "above_valence_edge_in_hse06_ev": 4.32, "below_conduction_edge_in_hse06_ev": 1.03}, {"from_charge": "−1", "to_charge": "0", "above_valence_edge_in_hse06_ev": 1.78, "below_conduction_edge_in_hse06_ev": 3.57}, {"from_charge": "−1", "to_charge": "−2", "above_valence_edge_in_hse06_ev": 3.62, "below_conduction_edge_in_hse06_ev": 1.73}, {"from_charge": "−2", "to_charge": "−1", "above_valence_edge_in_hse06_ev": 1.17, "below_conduction_edge_in_hse06_ev": 4.18}], "u_by_charge_in_hse06_ev": {"−1": -0.6}, "states_in_hse06": [{"charge": "+1", "unpaired_electrons": 1, "carriers": "some trapped elsewhere in the film", "lowest_of_the_charges_tried_at_fermi_levels": "below 1.08 eV", "formation_energy_in_r2scan_ev": 8.38, "correction_included_in_hse06_ev": 0.08, "bonds_of_the_added_Pb": "O at 2.11, O at 2.15, O at 2.17, O at 2.21, O at 2.23, O at 2.27, O at 2.40 Å", "atoms_with_most_spin": [{"atom": "O31", "spin": 0.68, "from_the_added_atom_angstrom": 3.7, "bonds": "Zr at 2.16, Zr at 2.26, Zr at 2.72 Å"}, {"atom": "O67", "spin": 0.3, "from_the_added_atom_angstrom": 2.2, "bonds": "Pb at 2.15, Zr at 2.17, Zr at 2.18 Å"}], "other_minima": [{"uncorrected_energy_over_this_in_hse06_ev": 0.38, "unpaired_electrons": 1}, {"uncorrected_energy_over_this_in_hse06_ev": 0.72, "unpaired_electrons": 1}], "unpaired_electrons_tried_in_either_method": [1], "starts": {"HSE06": 4, "r²SCAN": 8}, "largest_force_ev_per_angstrom": 0.021, "relaxed_positions_of_atoms_that_moved_over_0.15_angstrom": {"O7": [7.93, 9.31, 9.63], "O26": [-0.13, 10.19, 6.89], "O27": [3.09, 10.56, 7.77], "O31": [3.29, 2.22, 8.85], "O32": [1.78, 2.43, 4.15], "O38": [7.98, 9.69, 7.28], "O71": [5.95, 2.09, 8.89], "Zr78": [2.1, 3.54, 10.07], "Zr80": [9.78, 8.94, 8.14], "Zr100": [3.86, 0.21, 9.7], "Zr104": [0.97, 0.3, 8.17]}}, {"charge": "0", "unpaired_electrons": 0, "lowest_of_the_charges_tried_at_fermi_levels": "above 1.08 eV and below 2.73 eV", "formation_energy_in_r2scan_ev": 8.8, "bonds_of_the_added_Pb": "O at 2.08, O at 2.14, O at 2.15, O at 2.21, O at 2.24, O at 2.30, O at 2.45 Å", "unpaired_electrons_tried_in_either_method": [0], "starts": {"HSE06": 1, "r²SCAN": 8}, "largest_force_ev_per_angstrom": 0.022}, {"charge": "−1", "unpaired_electrons": 1, "carriers": "on or beside the defect", "formation_energy_in_r2scan_ev": 11.04, "correction_included_in_hse06_ev": 0.06, "bonds_of_the_added_Pb": "O at 2.19, O at 2.21, O at 2.31, O at 2.31, O at 2.42, O at 2.46, O at 2.56 Å", "atoms_with_most_spin": [{"atom": "Pb108", "spin": 0.31}, {"atom": "O22", "spin": 0.15, "from_the_added_atom_angstrom": 2.3, "bonds": "Zr at 2.06, Zr at 2.17, Pb at 2.31 Å"}, {"atom": "O67", "spin": 0.14, "from_the_added_atom_angstrom": 2.2, "bonds": "Zr at 2.06, Zr at 2.10, Pb at 2.19 Å"}], "unpaired_electrons_tried_in_either_method": [1], "starts": {"HSE06": 1, "r²SCAN": 11}, "largest_force_ev_per_angstrom": 0.009, "relaxed_positions_of_atoms_that_moved_over_0.15_angstrom": {"O22": [4.53, 7.28, 7.9], "O33": [6.73, 7.0, 9.87], "O43": [2.65, 5.32, 9.08], "O52": [6.46, 4.5, 7.8], "O65": [4.86, 6.44, 11.59], "O67": [4.19, 3.7, 10.38]}}, {"charge": "−2", "unpaired_electrons": 0, "carriers": "on or beside the defect", "lowest_of_the_charges_tried_at_fermi_levels": "above 2.73 eV", "formation_energy_in_r2scan_ev": 12.75, "correction_included_in_hse06_ev": 0.21, "bonds_of_the_added_Pb": "O at 2.23, O at 2.25, O at 2.38, O at 2.42 Å", "unpaired_electrons_tried_in_either_method": [0, 2], "starts": {"HSE06": 1, "r²SCAN": 20}, "largest_force_ev_per_angstrom": 0.032, "relaxed_positions_of_atoms_that_moved_over_0.15_angstrom": {"O1": [0.67, 4.31, 7.13], "O5": [4.32, 3.48, 3.34], "O7": [8.2, 9.76, 9.67], "O9": [5.88, 8.9, 6.02], "O10": [7.65, 1.63, 10.43], "O12": [6.79, 4.67, 10.31], "O20": [6.09, 3.53, 5.36], "O22": [4.37, 7.58, 7.78], "O26": [-0.08, 10.26, 6.94], "O30": [10.36, 0.06, 9.44], "O32": [1.83, 2.49, 4.15], "O33": [6.83, 7.6, 10.21], "O35": [5.23, 6.11, 5.45], "O38": [7.91, 9.63, 7.34], "O40": [9.04, 10.14, 1.82], "O42": [6.79, 9.33, 3.72], "O43": [2.56, 5.34, 9.05], "O46": [9.69, 8.02, 6.35], "O50": [7.26, 6.75, 7.61], "O52": [6.59, 4.28, 7.75], "O53": [5.42, 0.91, 2.89], "O56": [9.96, 6.98, 8.69], "O61": [6.72, 10.24, 1.03], "O62": [7.88, 7.49, 1.41], "O65": [4.89, 6.47, 11.68], "O67": [4.15, 3.72, 10.39], "O72": [5.51, 10.13, 8.66], "Zr79": [5.92, 2.86, 10.86], "Zr80": [9.81, 9.11, 8.19], "Zr84": [7.45, 0.29, 2.85], "Zr87": [8.14, 9.05, 0.13], "Zr91": [6.22, 8.23, 8.38], "Zr99": [10.49, 0.84, 4.97], "Pb108": [4.76, 5.66, 9.45]}}]}